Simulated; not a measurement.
{"formula": "BaAg2SiSe4", "space_group": "I-42m", "property": "point defect", "of": {"defect": "Se vacancy"}, "method": {"name": "r²SCAN+rVV10 supercell at one k-point, searched from several starting structures in PBEsol, corrected for its size, and set against HSE06's band edges", "program": "VASP 6.6.1, with our DFT code for the band edges and the permittivity, and pydefect 0.10.1 for the correction", "known_error": "Seven anion vacancies' levels were 0.6 eV from measured ones on average; formation energies were 0.5 eV off for Schottky and Frenkel pairs, nearly all in halides, and a like calculation of neutral oxygen vacancies was 0.8 eV off."}, "notes": ["Charges from +2 to 0 were calculated, in a supercell of 48 atoms whose images lie 10.8 Å apart. There, at one mean-value k-point, away from Γ, VASP relaxed eight defect structures with PBEsol, and then, with r²SCAN+rVV10, the best at each charge that the defect held. A relaxation stops, often at its first step in the second functional, once it is predicted to gain under 4 meV more in the first or 8 meV in the second, and that gain is counted. One that runs out of steps may have up to 50 meV left. The size correction (after Kumagai and Oba) uses a static permittivity of 9.7 to 11.1 by axis.", "Only the nearest neighbours are listed, so longer bonds may be left out.", "The remaining notes are on the crystal's structure and ground state.", "r²SCAN+rVV10 puts Cu's and Ag's filled d levels too high, so such a compound's gap is typically 0.6 to 1.1 eV too narrow, and can close."], "caution": "Some of these results are doubtful; see the notes after them.", "values": {"stable_charges": null, "transition_levels": null, "formation_energy_with_fermi_level_at_valence_band_top_eV": null, "formation_energy_with_fermi_level_in_mid_gap_eV": null}, "structure": {"cell": {"a": 7.073, "c": 8.221}, "sites": [["Ag", "4d", 0, 0.5, 0.25], ["Ba", "2a", 0, 0, 0], ["Si", "2b", 0, 0, 0.5], ["Se", "8i", 0.1887, 0.1887, 0.3458]], "relaxed_in": "r²SCAN+rVV10", "starting_structure": "a calculated one from the Open Quantum Materials Database"}, "ground_state": {"method": "r²SCAN+rVV10", "program": "our DFT code", "energy_above_hull_meV_per_atom": 0, "magnetic_order": "none"}, "notes_on_the_results": {"notes": ["The band edges are HSE06's, by our DFT code, 1.2 eV apart. Aligned by the mean electrostatic potential, HSE06's valence-band top lies 0.33 eV below r²SCAN+rVV10's, and its conduction-band bottom 0.23 eV above r²SCAN+rVV10's, whose gap is 0.64 eV with the supercell's settings. Unless it is said below, a deep level stays put while those edges move, so its depth changes by that edge's shift.", "The defect's levels aren't settled, since the perfect crystal itself gains by the distortion that the defect sets off.", "What follows is what came out all the same, and none of it is settled. Started from the distortion around one of the defect's states, the perfect supercell falls by 0.21 eV in PBEsol, and each state's energy may hold a gain of that kind. The states that are counted give no level in the gap.", "At a charge of 0, one Ag atom nearby moves 1.5 Å towards the site, and then has 1 Si at 2.46 Å and 1 Se at 2.67 Å.", "Formation energy, not settled: 1.64 eV with the Fermi level in mid-gap (1.64 eV at the valence-band top and 1.64 eV at the conduction-band bottom), under the conditions of growth that favour the defect most, with a chemical potential, counted from the element at 0 K, of −0.57 eV for Se, in equilibrium with elemental Ag, solid SiSe₂ (structure by analogy) and solid Ba₂SiSe₄ from the Materials Project. Under the conditions that favour it least, it costs 0.57 eV more.", "At a charge of +2 and +1 at least one starting structure didn't settle, or rearranged the whole cell, and is left out. No run was made at a negative charge, since the search stops where PBEsol shows no level of the defect's own for more electrons, so such a state isn't ruled out.", "Another form of this crystal is 3 meV per atom lower, so this one may be unstable to a distortion that this supercell can't hold."]}, "run_times": {"this_property": ["Our DFT code, r²SCAN single point, 2 runs (8 atoms): 7 s (75 k-points) and 13 s (192 k-points) on 4 vCPUs (AMD EPYC).", "Our DFT code, r²SCAN single point with band energies, 3 runs (8 atoms, 5×5×5 k-mesh): from 10 s (bands at 4 k-points) to 25 s (bands at 66 k-points) on 4 vCPUs (AMD EPYC), summing to 46 s.", "Our DFT code, HSE06 single point with band energies (8 atoms, 5×5×5 k-mesh, bands at 1 k-point): 64 s on 16 vCPUs (AMD EPYC).", "Our DFT code, HSE06 single point (8 atoms, 5×5×5 k-mesh): 57 s on 16 vCPUs (AMD EPYC).", "Our DFT code, r²SCAN DFPT Γ-point phonons, permittivity and Born charges with their ground state (8 atoms, 5×5×5 k-mesh, further k-points of its own for the field's response): 42 s on 16 vCPUs (AMD EPYC).", "pydefect, finite-size charge corrections, 7 runs: 2 to 4 s each on 4 vCPUs, summing to 17 s.", "Its runs, timed or not, include those on the perfect crystal, and any on an element, but not those behind its hull of competing phases."]}}